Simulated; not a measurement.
{"formula": "Rb2NaPu3O12", "space_group": "R-3m", "property": "relaxed structure and formation energy", "method": {"name": "r²SCAN+U (U = 1 eV on Pu)", "program": "dft", "known_error": "On 18 oxides and halides of Np and Pu in our tests, each left out of the fit of its elements' energies, it missed measured formation enthalpies by 0.04 eV per atom on average, but, partly against estimated enthalpies, it put some halides 0.05 to 0.27 too low."}, "notes": ["A learned potential took the relaxation's first steps, and DFT finished it. No distortion of lower symmetry was looked for, except any that an order of spins or orbitals brings, so the crystal may be unstable against one.", "The values with spin–orbit coupling rest on a further run, with no atom moved and the spins started along c. All the others leave it out.", "The hull is built from a list of measured and predicted phases of these elements, in the same method. Most of those were relaxed by a learned potential and then loosely by DFT, which in a few left the potential's cell as it was.", "The energies of the metals with a U, and of O₂, F₂ and Cl₂, each have a shift that is fitted to measured formation enthalpies.", "The density takes Pu's mass number as 244.", "A label such as O1 counts that element's sites, in the structure's order.", "The formation energy is relative to bcc Rb, bcc Na, Pu's fitted energy and O₂'s fitted energy.", "Our list of phases has no other structure of this formula, so none was compared.", "The moments on plutonium are the spins alone, without the orbital moment, which opposes the spin and is usually as large or larger. The real moments on plutonium, and their order, may be quite different, or they may vanish.", "Plutonium has no stable isotope, so this crystal is radioactive.", "The formation energy isn't corrected for spin–orbit coupling.", "In our tests on NpO₂ and PuO₂, the gap in r²SCAN+U was 0.9 to 1.4 eV too narrow (against the measured gaps in McCleskey et al., J. Appl. Phys. 113, 013515, 2013).", "With spin–orbit coupling a gap in r²SCAN+U is usually too narrow, so it needn't be nearer the real one than the gap without.", "r²SCAN+U can choose the wrong magnetic order, or give one to a crystal that really has none."], "caution": "Some of these results are doubtful; see the notes after them.", "values": {"formation_energy_eV_per_atom": -2.276, "energy_above_hull_meV_per_atom": 77, "band_gap_eV": 1.36, "gap_is_direct": false, "least_direct_gap_eV": 1.42, "density_g_per_cm3": 5.85, "volume_Å3_per_atom": 17.64, "magnetic_order": "ferrimagnetic", "kind_of_order_is_decided_in_this_method": false, "net_moment_μB_per_formula_unit": 1.0, "band_gap_with_spin_orbit_eV": 0.96, "dimensions_of_bonding": 3, "is_polar": false, "nearest_neighbours_Å": {"Pu–O": 1.8, "Na–O": 2.36, "Rb–O": 3.17}, "neighbours": {"Rb": "9 O (3 at 3.17, 3 at 3.38 and 3 at 3.60 Å) [9 more O at 3.95 to 4.00 Å]", "Na": "6 O at 2.36 Å [NaO₆ octahedron, angles 80 to 100°]", "Pu": "6 O (2 at 1.80 and 4 at 2.10 Å, the nearest two 180° apart) [PuO₆ octahedron, uneven bonds, angles 86 to 94°]", "O1": "2 Pu at 2.10 Å (144° apart) and 2 Rb at 3.38 and 3.60 Å", "O2": "1 Pu at 1.80 Å, 1 Na at 2.36 Å and 1 Rb at 3.17 Å"}, "shortest_distances_of_other_pairs_Å": {"Na–Pu": 3.69, "Pu–Pu": 3.99}, "lowest_mixture_of_other_formulas": [{"formula": "Rb4NaPu3O12", "space_group": "I4/mmm", "share_of_atoms": 0.556, "formation_energy_eV_per_atom": -2.449, "structure_is_from": "Alexandria"}, {"formula": "PuO2", "space_group": "Fm-3m", "share_of_atoms": 0.167, "formation_energy_eV_per_atom": -3.613, "structure_is_from": "the Materials Project"}, {"formula": "Na2Pu2O7", "space_group": "P2_1/m", "share_of_atoms": 0.153, "formation_energy_eV_per_atom": -2.553, "structure_is_by_analogy": true}, {"formula": "O2", "share_of_atoms": 0.125}], "energy_above_that_mixture_meV_per_atom": 77}, "structure": {"cell": {"a": 7.979, "c": 17.28}, "sites": [["Rb", "6c", 0, 0, 0.3823], ["Na", "3a", 0, 0, 0], ["Pu", "9d", 0.5, 0, 0.5], ["O", "18h", 0.1283, 0.8717, 0.1778], ["O", "18h", 0.1515, 0.8485, 0.9367]], "relaxed_in": "r²SCAN+U (U = 1 eV on Pu)", "before_relaxation": {"source": "a calculated one from the Alexandria database", "space_group": "R-3m", "cell": {"a": 8.037, "c": 17.775}, "sites": [["Rb", "6c", 0, 0, 0.3795], ["Na", "3a", 0, 0, 0], ["Pu", "9d", 0.5, 0, 0.5], ["O", "18h", 0.1272, 0.8728, 0.1725], ["O", "18h", 0.1578, 0.8422, 0.9367]]}}, "notes_on_the_results": {"notes": ["Through its 6 O, Na shares corners with 6 Pu. Through its 6 O, Pu shares corners with 2 Na and 4 Pu (Pu–O–Pu 144°). That count leaves out Rb.", "The magnetic order is undecided, since the lowest states are too close to rank with confidence.", "Occupations of the f shells' natural orbitals, out of 1 for each spin, with U = 1 eV on Pu: Pu, majority 0.99, 0.65, 0.40, 0.39, 0.27, 0.26, 0.19 and minority 0.59, 0.29, 0.28, 0.22, 0.21, 0.18, 0.00. These 5f orbitals are found without spin–orbit coupling, which would mix them, so the real states are combinations of them.", "The electrons with a U may settle in several states, and this is the lowest that a search found in this cell.", "The band gap runs from the top of the valence bands at the zone-boundary point k = (0.5, 0, 0.5) in the minority spin to the bottom of the conduction bands at Γ in the other. The least direct gap within one spin lies at Γ. Here k is in the reciprocal axes of the conventional cell."]}, "run_times": {"relaxation_and_ground_state": ["The learned potential PET-OMat, first guess at the structure, which DFT may not use (18 atoms): 8 s on 4 vCPUs (Intel Xeon).", "r²SCAN+U single point, 9 runs: from 22 s (18 atoms, 3×3×3 k-mesh, light settings) to 87 s (18 atoms, 3×3×3 k-mesh, spin-polarised, light settings) on 4 vCPUs (Intel Xeon), summing to 7.8 min.", "r²SCAN+U single point, 7 runs (spin-polarised): from 21 s (36 atoms, 16 k-points, light settings) to 3.0 min (36 atoms, 98 k-points) on 16 vCPUs, summing to 7.8 min.", "r²SCAN+U search for the lowest filling of the orbitals, 2 runs (18 atoms, 2×2×2 k-mesh, spin-polarised, light settings): 55 s to 1.7 min each on 4 vCPUs (Intel Xeon).", "r²SCAN+U relaxation (18 atoms, 3×3×3 k-mesh, spin-polarised, 13 steps): 86 s on 16 vCPUs (Intel Xeon).", "r²SCAN+U single point with band energies, 3 runs (18 atoms, spin-polarised): from 32 s (3×3×3 k-mesh, bands at 17 k-points) to 2.2 min (196 k-points, bands at 26 k-points) on 16 vCPUs, summing to 3.5 min.", "r²SCAN+U+SOC single point with band energies, 2 runs (18 atoms, 3×3×3 k-mesh): 2.5 min (bands at 17 k-points) and 15 min (with a search for the band edges over many further k-points) on 16 vCPUs (Intel Xeon).", "Together these used 8.7 vCPU-hours."]}}